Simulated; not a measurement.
{"formula": "Zr2Co3Ni4", "space_group": "Fmmm", "property": "orbital make-up of the electronic states", "method": {"name": "r²SCAN, with Löwdin's projections of the states", "program": "our DFT code", "known_error": "In our tests on 61 crystals, our DFT code and VASP agreed within 0.05 eV on a centre and 1 point on a share nine times in ten, but another choice of orbitals often changes a share by 10 to 60% of itself, and typically moves a centre by 0.1 eV, or by 0.3 for an early metal's d and 0.7 for a metal's p."}, "notes": ["Our DFT code projects the states on free atoms' orbitals, made orthogonal by Löwdin's method, and our own script averages over energy, so counts and shares are approximate.", "A shell's centre is the mean energy of the middle 80% of its filled states, over all its element's atoms, and its marks are the means around their 10% and 90% points. Its count includes its share of the bonds, so a formally empty shell has one too.", "Energies are from the Fermi level, and states are counted down to −12 eV, or −17 for Zr 4d. A shell may have gaps between its marks, so its centre is a mean and needn't be a level. Weight in a distant band can pull a mark far out, and the centre too.", "Densities of states are of both spins, and are converged to about 5%, except beside narrow peaks and in dips. Those at the Fermi level are averaged over about 0.1 eV, so beside a steep edge they take in its tail.", "The rest of the states lies in shells that aren't named, such as most elements' outer s, or in no orbital, as between the atoms. Most metals' empty p shells aren't projected on, so their neighbours' counts and shares take in part of that weight.", "The remaining notes are on the crystal's structure and ground state.", "r²SCAN puts the magnetic metals Cr, Fe and Co too low in energy beside many of their compounds, so one that has been made can seem unstable, most of all where that element is among its competing phases.", "r²SCAN can give a metal moments that are too large, or that the real one lacks, and can choose the wrong order."], "caution": "The crystal's structure or ground state is in some doubt; see the notes after the results.", "structure": {"cell": {"a": 4.593, "b": 8.238, "c": 12.201}, "sites": [["Zr", "8i", 0, 0, 0.3629], ["Co", "4a", 0, 0, 0], ["Co", "8e", 0.25, 0.25, 0], ["Ni", "16m", 0, 0.166, 0.1722]], "relaxed_in": "r²SCAN", "starting_structure": "a calculated one from the Alexandria database"}, "values": {"filled_shells": {"Zr 4d": {"electrons_per_atom": 3.2, "centre_eV": -2.65, "lower_mark_eV": -4.8, "upper_mark_eV": -0.6}, "Co 3d": {"electrons_per_atom": 7.8, "centre_eV": -2.64, "lower_mark_eV": -4.5, "upper_mark_eV": -0.7}, "Ni 3d": {"electrons_per_atom": 8.8, "centre_eV": -1.85, "lower_mark_eV": -3.4, "upper_mark_eV": -0.6}}, "states_at_the_fermi_level_per_eV_per_atom": 0.61, "mean_states_per_eV_per_atom_in_ranges_from_the_fermi_level": {"−1.5 to 0 eV": 1.69, "−0.3 to 0 eV": 0.78, "0 to 0.3 eV": 0.66, "0 to 1.5 eV": 0.72}, "shares_at_the_fermi_level_percent": {"Co 3d": 34, "Ni 3d": 31, "Zr 4d": 19, "the rest": 16}, "states_at_the_fermi_level_per_eV_per_atom_of_its_element": {"Zr 4d": 0.53, "Co 3d": 0.62, "Ni 3d": 0.43}}, "ground_state": {"method": "r²SCAN", "program": "our DFT code", "energy_above_hull_meV_per_atom": 14, "magnetic_order": "ferromagnetic", "kind_of_order_is_decided_in_this_method": false}, "notes_on_the_results": {"notes": ["Within 1.5 eV of the Fermi level the density of states, per eV and atom and averaged over about 0.1 eV, is highest (2.07) at −0.85 eV. Within 1.5 eV of the Fermi level it is lowest (0.57) at the upper end of that range.", "The remaining notes are on the crystal's structure and ground state.", "The magnetic order is undecided, since the lowest states are too close to rank with confidence."]}, "run_times": {"this_property": ["Our DFT code, r²SCAN single point with density of states (9 atoms, 9×9×9 k-mesh, 17×17×17 k-mesh for the density of states, spin-polarised): 2.0 min on 16 vCPUs (AMD EPYC)."]}}